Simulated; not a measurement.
{"series": "Binding of C₂H₂O₂S²⁻, to give M(II) with 1 × thioglycolate, at a net charge of 0", "what_changes": "the element M", "about": "These values are gathered from the members' own records, and the series may have further members that aren't given here. A pair of members is compared in the methods that have both. The methods disagree on it if two put it in opposite orders, each by more than any stated margin, and it's otherwise too close to tell if one is within that margin. Signs are counted likewise. A percentage is null where the mean size is within the margin. Agreement between methods doesn't show that they're right.", "quantities": [{"quantity": "log₁₀ K of binding, with 12 outer waters", "methods_and_checks": ["Single points in def2-TZVPD and SMD water, with any CCSD(T) in a local approximation (DLPNO) and near its basis limit, on B3LYP-D4's structures and vibrations of the lowest forms that a learned potential proposed, at 25 °C. Any CCSD(T) has ωB97M-V's outer waters. All methods share their arrangements, which scatter by about 6 kJ/mol a solute, so small differences between members may be chance. Against 553 binding constants that were measured, or follow from measured constants, ωB97M-V's values with 12 outer waters were 2.5 powers of ten off on average (50% of their mean size), with a mean error of +1.8. The other methods' average misses were: PBE0-D3(BJ) 3.3, r²SCAN-D4 2.9, CCSD(T) 2.5 (on 131). Between like-charged cases that differ only in the ion or the ligand, the 2741 changes were off by 67% of their measured mean size, and 92% of the 1754 of a power of ten or more had the right sign. Within one oxidation state, the 2708 changes were off by 67% of their measured mean size, and 92% of the 1736 of a power of ten or more had the right sign. The check of ωB97M-V, whose marks were 2 powers of ten, 50% and 85%, was missed."], "members": [{"member": "Co", "note": "[Co(H₂O)₆]²⁺ + C₂H₂O₂S²⁻ ⇌ [Co(C₂H₂O₂S)(H₂O)₄] + 2 H₂O.", "ωB97M-V": 9.3, "PBE0-D3(BJ)": 10.9, "r²SCAN-D4": 11.0}, {"member": "Ni", "note": "[Ni(H₂O)₆]²⁺ + C₂H₂O₂S²⁻ ⇌ [Ni(C₂H₂O₂S)(H₂O)₄] + 2 H₂O.", "ωB97M-V": 7.2, "PBE0-D3(BJ)": 9.1, "r²SCAN-D4": 8.5}, {"member": "Cu", "note": "[Cu(H₂O)₆]²⁺ + C₂H₂O₂S²⁻ ⇌ [Cu(C₂H₂O₂S)(H₂O)₃] + 3 H₂O.", "ωB97M-V": 14.3, "PBE0-D3(BJ)": 17.6, "r²SCAN-D4": 18.0}, {"member": "Zn", "note": "[Zn(H₂O)₆]²⁺ + C₂H₂O₂S²⁻ ⇌ [Zn(C₂H₂O₂S)(H₂O)₄] + 2 H₂O.", "ωB97M-V": 9.8, "PBE0-D3(BJ)": 10.7, "r²SCAN-D4": 10.2, "CCSD(T)": 11.0}], "agreement": {"margin": 0.5, "all methods": {"on_each_member's_sign": {"agree": 4, "disagree": 0}, "on_each_pair's_order": {"agree": 5, "disagree": 0, "too_close_to_tell": 1}}, "PBE0-D3(BJ) against ωB97M-V": {"on_each_member's_sign": {"agree": 4, "disagree": 0}, "on_each_pair's_order": {"agree": 5, "disagree": 0, "too_close_to_tell": 1}, "mean_difference": 1.92, "mean_absolute_difference_as_percent_of_the_mean_size": 19.0, "mean_absolute_difference_in_changes_between_members_as_percent_of_their_mean_size": 34.4}, "r²SCAN-D4 against ωB97M-V": {"on_each_member's_sign": {"agree": 4, "disagree": 0}, "on_each_pair's_order": {"agree": 5, "disagree": 0, "too_close_to_tell": 1}, "mean_difference": 1.77, "mean_absolute_difference_as_percent_of_the_mean_size": 17.5, "mean_absolute_difference_in_changes_between_members_as_percent_of_their_mean_size": 47.2}}}, {"quantity": "log₁₀ K of binding, with no outer waters", "methods_and_checks": ["Single points in def2-TZVPD and SMD water, with any CCSD(T) in a local approximation (DLPNO) and near its basis limit, on B3LYP-D4's structures and vibrations of the lowest forms that a learned potential proposed, at 25 °C. Each species' form was chosen by ωB97M-V, allowing for outer waters, and so needn't be its lowest without them, or in another method. Against 553 binding constants that were measured, or follow from measured constants, ωB97M-V's values with no outer waters were 9.3 powers of ten off on average (185% of their mean size), with a mean error of +9.3. The other methods' average misses were: PBE0-D3(BJ) 10.0, r²SCAN-D4 10.1, LC-ωPBE-D3(BJ) 10.4, CCSD(T) 9.1 (on 188). Between like-charged cases that differ only in the ion or the ligand, the 2741 changes were off by 121% of their measured mean size, and 93% of the 1754 of a power of ten or more had the right sign. Within one oxidation state, the 2708 changes were off by 120% of their measured mean size, and 93% of the 1736 of a power of ten or more had the right sign. The check of ωB97M-V, whose marks were 2 powers of ten, 50% and 85%, was missed."], "members": [{"member": "Co", "note": "[Co(H₂O)₆]²⁺ + C₂H₂O₂S²⁻ ⇌ [Co(C₂H₂O₂S)(H₂O)₄] + 2 H₂O.", "ωB97M-V": 21.4, "PBE0-D3(BJ)": 22.9, "r²SCAN-D4": 24.1, "LC-ωPBE-D3(BJ)": 23.9}, {"member": "Ni", "note": "[Ni(H₂O)₆]²⁺ + C₂H₂O₂S²⁻ ⇌ [Ni(C₂H₂O₂S)(H₂O)₄] + 2 H₂O.", "ωB97M-V": 22.6, "PBE0-D3(BJ)": 24.4, "r²SCAN-D4": 24.7, "LC-ωPBE-D3(BJ)": 25.6}, {"member": "Cu", "note": "[Cu(H₂O)₆]²⁺ + C₂H₂O₂S²⁻ ⇌ [Cu(C₂H₂O₂S)(H₂O)₃] + 3 H₂O.", "ωB97M-V": 32.0, "PBE0-D3(BJ)": 34.6, "r²SCAN-D4": 36.3, "LC-ωPBE-D3(BJ)": 36.8}, {"member": "Zn", "note": "[Zn(H₂O)₆]²⁺ + C₂H₂O₂S²⁻ ⇌ [Zn(C₂H₂O₂S)(H₂O)₄] + 2 H₂O.", "ωB97M-V": 22.5, "PBE0-D3(BJ)": 23.8, "r²SCAN-D4": 23.2, "LC-ωPBE-D3(BJ)": 24.6, "CCSD(T)": 23.7}], "agreement": {"margin": 0.5, "all methods": {"on_each_member's_sign": {"agree": 4, "disagree": 0}, "on_each_pair's_order": {"agree": 4, "disagree": 1, "too_close_to_tell": 1}}, "PBE0-D3(BJ) against ωB97M-V": {"on_each_member's_sign": {"agree": 4, "disagree": 0}, "on_each_pair's_order": {"agree": 5, "disagree": 0, "too_close_to_tell": 1}, "mean_difference": 1.8, "mean_absolute_difference_as_percent_of_the_mean_size": 7.3, "mean_absolute_difference_in_changes_between_members_as_percent_of_their_mean_size": 13.2}, "r²SCAN-D4 against ωB97M-V": {"on_each_member's_sign": {"agree": 4, "disagree": 0}, "on_each_pair's_order": {"agree": 4, "disagree": 1, "too_close_to_tell": 1}, "mean_difference": 2.45, "mean_absolute_difference_as_percent_of_the_mean_size": 9.9, "mean_absolute_difference_in_changes_between_members_as_percent_of_their_mean_size": 35.7}, "LC-ωPBE-D3(BJ) against ωB97M-V": {"on_each_member's_sign": {"agree": 4, "disagree": 0}, "on_each_pair's_order": {"agree": 5, "disagree": 0, "too_close_to_tell": 1}, "mean_difference": 3.1, "mean_absolute_difference_as_percent_of_the_mean_size": 12.6, "mean_absolute_difference_in_changes_between_members_as_percent_of_their_mean_size": 27.0}}}, {"quantity": "the product's shortest bond from the centre to that ligand, in Å", "methods_and_checks": ["B3LYP-D4 in C-PCM water, with no outer waters. Each species' form was chosen by ωB97M-V, allowing for outer waters, and so needn't be its lowest without them, or in another method."], "members": [{"member": "Co", "note": "In [Co(C₂H₂O₂S)(H₂O)₄].", "B3LYP-D4": 2.087}, {"member": "Ni", "note": "In [Ni(C₂H₂O₂S)(H₂O)₄].", "B3LYP-D4": 2.026}, {"member": "Cu", "note": "In [Cu(C₂H₂O₂S)(H₂O)₃].", "B3LYP-D4": 1.955}, {"member": "Zn", "note": "In [Zn(C₂H₂O₂S)(H₂O)₄].", "B3LYP-D4": 2.083}]}]}